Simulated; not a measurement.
{"material": "amorphous Hf₀.₇Al₀.₃O₁.₅₉N₀.₁₈ on SiGe", "family": "amorphous insulators on silicon, germanium and other cubic channels", "design": {"channel": "SiGe", "host": "Hf", "guest": "Al", "share": 0.3, "nitrogen": 0.1}, "what": "one periodic stack of amorphous Hf₀.₇Al₀.₃O₁.₅₉N₀.₁₈ and SiGe(001), with two interfaces", "formula": "Al13Hf31Ge44N9O84Si44", "method": "A stack is periodic, with two abrupt interfaces on SiGe(001), and has no native oxide, interlayer, hydrogen or fixed charge. The insulator has just enough extra anions to take the electrons of the faces' cut bonds. The channel is an unstrained, ordered cell of eight atoms, and not a random alloy. The insulator was melted and quenched between the faces by the learned potential PET-MAD, with every mass set to 25 u, under restraints that keep the channel whole, its back bonds free of anions, the anions apart and the film unpolarised. Then r²SCAN relaxed it for up to about eight steps at one k-point, with the channel's inner planes held, and lined up the two sides by the potentials at their atoms. The insulator's edges are medians over 6 cells of the glass alone, which PET-MAD quenched and r²SCAN relaxed. They are from PBE0 with 1/ε∞ of exact exchange, in one snapshot of PET-MAD's zero-point and 300 K vibrations. The channel's edges are HSE06's at r²SCAN's lattice, with the valence edge raised as spin–orbit coupling raises r²SCAN's. The code is our DFT code, but for the channel's lattice and spin–orbit shift and the glass's ε∞, which are VASP's.", "check_against_measurements": {"summary": "This method failed its check, against internal photoemission from one group on 12 channels and photoemission from seven groups on silicon. Between channels, a change in the insulator's conduction edge over the channel's valence edge was 0.68 eV off (root mean square), where 0.5 was allowed and predicting no change gives 0.70. A change of insulator was 0.69 eV off for electrons, against 0.64, and 0.87 for holes, against 0.92. Without silica, both were about twice as far off as predicting no change. Against internal photoemission, the conduction edges of insulators other than silica lay 0.5 eV too low on silicon, on average, and 0.5 eV too high on germanium. Barriers for holes were 0.7 eV too high on average, and Al₂O₃'s and HfO₂'s on silicon 0.9 to 2.3 eV too high. Nine of the alloy channels weren't compared, SiGe among them. The channel's gap, which the barrier for electrons subtracts, is unchecked, as are the density, the permittivity and the bonds.", "properties": {}}, "caveats": ["The potential feels no long-range field, and it sets where the ions near the interface end up, and so the interface's dipole. Melting eight pairs again in r²SCAN moved their mean barriers by up to 0.7 eV, and the standard errors leave that out.", "A stack has a gap if r²SCAN gives it over 0.3 eV at its one k-point. The others are averaged in, and the mean is unsound if they are the majority.", "By our own rule, a cell is partly crystallised if its cations' strongest Bragg peak is over half a perfect crystal's. Glassy ones have 0.15 to 0.4 of it, and some lie between.", "The hybrid's gaps of these glasses can miss those of real films by about 2 eV either way. Silica's is 9.9 eV against a measured 8.9 (Afanas'ev and Stesmans, 2000)."], "this_stack": {"electron_barrier_ev": 1.862, "hole_barrier_ev": 2.717, "r2scan_gap_at_one_k_point_ev": 0.407}, "mean_of_all_stacks": {"electron_barrier_ev": 1.934, "hole_barrier_ev": 2.651, "percent_with_a_gap": 100.0}, "partly_crystallised": false, "strongest_bragg_peak_of_the_cations": 0.356, "mean_atom_of_the_channel_faces": {"bonds_to_insulator_anions": 1.938, "bonds_to_insulator_cations": 0.0, "bonds_along_the_face": 0.0, "share_with_under_four_bonds": 0.062}, "largest_force_left_ev_angstrom": 0.421, "quench_ps": 14.1, "structure_from_learned_potential": {"lattice_angstrom": [[11.106, 0.0, 0.0], [0.0, 11.106, 0.0], [0.0, 0.0, 30.726]], "sites_fractional": [["Si", 0.9774, 0.9627, 0.457], ["Ge", 0.274, 0.2693, 0.4594], ["Si", 0.0288, 0.509, 0.4495], ["Ge", 0.2406, 0.7155, 0.4539], ["Si", 0.5233, 0.0054, 0.4513], ["Ge", 0.7358, 0.213, 0.4493], ["Si", 0.5022, 0.4649, 0.4622], ["Ge", 0.7645, 0.7605, 0.455], ["Si", 0.1375, 0.3753, 0.4064], ["Ge", 0.3814, 0.1216, 0.4108], ["Si", 0.1215, 0.8648, 0.4113], ["Ge", 0.3929, 0.6085, 0.4115], ["Si", 0.6266, 0.3684, 0.4095], ["Ge", 0.8886, 0.1089, 0.4071], ["Si", 0.6281, 0.8717, 0.406], ["Ge", 0.8859, 0.6242, 0.4088], ["Si", 0.0072, 0.2484, 0.3636], ["Ge", 0.2449, 0.999, 0.3655], ["Si", 0.0034, 0.7497, 0.3621], ["Ge", 0.2555, 0.5023, 0.3615], ["Si", 0.5012, 0.249, 0.3632], ["Ge", 0.7486, 0.9995, 0.3608], ["Si", 0.5038, 0.745, 0.3636], ["Ge", 0.7488, 0.5008, 0.3644], ["Si", 0.1223, 0.125, 0.3163], ["Ge", 0.3778, 0.375, 0.3163], ["Si", 0.1223, 0.625, 0.3163], ["Ge", 0.3778, 0.875, 0.3163], ["Si", 0.6223, 0.125, 0.3163], ["Ge", 0.8778, 0.375, 0.3163], ["Si", 0.6223, 0.625, 0.3163], ["Ge", 0.8778, 0.875, 0.3163], ["Si", 0.0027, 0.0, 0.2711], ["Ge", 0.2472, 0.25, 0.2711], ["Si", 0.0027, 0.5, 0.2711], ["Ge", 0.2472, 0.75, 0.2711], ["Si", 0.5027, 0.0, 0.2711], ["Ge", 0.7472, 0.25, 0.2711], ["Si", 0.5027, 0.5, 0.2711], ["Ge", 0.7472, 0.75, 0.2711], ["Si", 0.1223, 0.375, 0.2259], ["Ge", 0.3778, 0.125, 0.2259], ["Si", 0.1223, 0.875, 0.2259], ["Ge", 0.3778, 0.625, 0.2259], ["Si", 0.6223, 0.375, 0.2259], ["Ge", 0.8778, 0.125, 0.2259], ["Si", 0.6223, 0.875, 0.2259], ["Ge", 0.8778, 0.625, 0.2259], ["Si", 0.0027, 0.25, 0.1807], ["Ge", 0.2472, 0.0, 0.1807], ["Si", 0.0027, 0.75, 0.1807], ["Ge", 0.2472, 0.5, 0.1807], ["Si", 0.5027, 0.25, 0.1807], ["Ge", 0.7472, 0.0, 0.1807], ["Si", 0.5027, 0.75, 0.1807], ["Ge", 0.7472, 0.5, 0.1807], ["Si", 0.1223, 0.125, 0.1355], ["Ge", 0.3778, 0.375, 0.1355], ["Si", 0.1223, 0.625, 0.1355], ["Ge", 0.3778, 0.875, 0.1355], ["Si", 0.6223, 0.125, 0.1355], ["Ge", 0.8778, 0.375, 0.1355], ["Si", 0.6223, 0.625, 0.1355], ["Ge", 0.8778, 0.875, 0.1355], ["Si", 0.9958, 0.0084, 0.0907], ["Ge", 0.2431, 0.2509, 0.0913], ["Si", 0.9991, 0.5095, 0.0905], ["Ge", 0.2435, 0.7478, 0.0919], ["Si", 0.501, 0.0079, 0.0879], ["Ge", 0.7485, 0.2453, 0.0878], ["Si", 0.5037, 0.5037, 0.0904], ["Ge", 0.7416, 0.7529, 0.0874], ["Si", 0.1192, 0.3817, 0.0492], ["Ge", 0.3666, 0.1321, 0.0432], ["Si", 0.1122, 0.8742, 0.051], ["Ge", 0.3786, 0.631, 0.0472], ["Si", 0.6172, 0.3749, 0.0447], ["Ge", 0.8825, 0.1289, 0.0392], ["Si", 0.6229, 0.8872, 0.0412], ["Ge", 0.878, 0.6312, 0.0409], ["Si", 0.0054, 0.2739, 0.999], ["Ge", 0.2447, 0.9787, 0.0033], ["Si", 0.9802, 0.7882, 0.9998], ["Ge", 0.2654, 0.4838, 0.0032], ["Si", 0.4692, 0.2793, 0.0001], ["Ge", 0.7691, 0.9893, 0.9894], ["Si", 0.468, 0.7831, 0.0042], ["Ge", 0.7854, 0.4576, 0.0042], ["Hf", 0.6108, 0.2004, 0.9045], ["Hf", 0.4619, 0.3816, 0.5573], ["O", 0.5651, 0.0707, 0.7579], ["O", 0.2075, 0.2461, 0.5106], ["O", 0.9092, 0.4143, 0.6352], ["O", 0.217, 0.5234, 0.9497], ["Hf", 0.9242, 0.1841, 0.7291], ["Hf", 0.5942, 0.9152, 0.6251], ["O", 0.8364, 0.7125, 0.57], ["Al", 0.8654, 0.3819, 0.9148], ["Al", 0.3811, 0.9617, 0.8737], ["O", 0.1166, 0.2296, 0.9695], ["Hf", 0.2043, 0.624, 0.5497], ["Al", 0.8884, 0.3593, 0.5246], ["O", 0.8117, 0.4772, 0.5508], ["O", 0.0655, 0.19, 0.8195], ["N", 0.6668, 0.5881, 0.7279], ["O", 0.5515, 0.7458, 0.58], ["O", 0.857, 0.9423, 0.8798], ["Hf", 0.3295, 0.4341, 0.8986], ["O", 0.2071, 0.5543, 0.871], ["O", 0.2168, 0.0085, 0.6486], ["Hf", 0.1953, 0.0625, 0.8164], ["Hf", 0.6738, 0.6057, 0.5567], ["Al", 0.0903, 0.5624, 0.7791], ["O", 0.2849, 0.2192, 0.7965], ["O", 0.4483, 0.6642, 0.7799], ["O", 0.5593, 0.4976, 0.5106], ["Hf", 0.0312, 0.8141, 0.8036], ["N", 0.6274, 0.1015, 0.4732], ["Hf", 0.6752, 0.9357, 0.878], ["Hf", 0.0073, 0.9103, 0.9144], ["N", 0.148, 0.2591, 0.6364], ["Hf", 0.2569, 0.9371, 0.7138], ["O", 0.039, 0.0296, 0.59], ["O", 0.9875, 0.8323, 0.6394], ["O", 0.0515, 0.9667, 0.8408], ["O", 0.9522, 0.6346, 0.791], ["O", 0.0652, 0.4866, 0.562], ["Al", 0.4985, 0.7156, 0.908], ["O", 0.5578, 0.3107, 0.7607], ["Hf", 0.489, 0.4241, 0.7121], ["N", 0.8946, 0.8892, 0.9717], ["O", 0.4442, 0.5813, 0.6815], ["N", 0.7638, 0.09, 0.7102], ["O", 0.9895, 0.2595, 0.5531], ["Hf", 0.9128, 0.8683, 0.5806], ["Al", 0.0817, 0.1014, 0.6398], ["O", 0.1923, 0.3007, 0.8899], ["O", 0.7422, 0.5737, 0.6236], ["Hf", 0.6683, 0.1147, 0.538], ["O", 0.724, 0.1253, 0.8566], ["Al", 0.2056, 0.3286, 0.7634], ["O", 0.1089, 0.545, 0.7227], ["O", 0.0784, 0.7651, 0.5679], ["O", 0.3636, 0.876, 0.9884], ["Al", 0.4817, 0.9529, 0.7808], ["O", 0.0698, 0.5796, 0.6427], ["O", 0.8321, 0.0313, 0.5534], ["Hf", 0.1958, 0.8382, 0.6138], ["O", 0.6349, 0.7741, 0.8926], ["O", 0.168, 0.9974, 0.9528], ["O", 0.4057, 0.3615, 0.4816], ["O", 0.7052, 0.0396, 0.9394], ["O", 0.2907, 0.4615, 0.5532], ["Hf", 0.909, 0.1154, 0.8525], ["O", 0.5189, 0.5179, 0.5946], ["O", 0.8961, 0.61, 0.6969], ["O", 0.5337, 0.2053, 0.963], ["O", 0.3657, 0.4592, 0.8303], ["Hf", 0.0507, 0.4063, 0.6768], ["O", 0.1175, 0.4188, 0.8026], ["N", 0.8937, 0.3608, 0.9762], ["O", 0.6484, 0.3453, 0.6844], ["Al", 0.1574, 0.1464, 0.9217], ["O", 0.7149, 0.3399, 0.9124], ["Hf", 0.4193, 0.8361, 0.5421], ["O", 0.182, 0.6861, 0.7983], ["O", 0.9787, 0.7987, 0.7251], ["O", 0.4189, 0.8716, 0.7367], ["Hf", 0.5979, 0.1702, 0.7034], ["O", 0.5283, 0.0631, 0.6557], ["Hf", 0.7368, 0.9847, 0.769], ["Hf", 0.7678, 0.4813, 0.6784], ["Al", 0.9741, 0.1049, 0.5439], ["Al", 0.0591, 0.6816, 0.6889], ["O", 0.8533, 0.8484, 0.7933], ["Hf", 0.8831, 0.9223, 0.684], ["Hf", 0.8214, 0.6931, 0.7477], ["O", 0.612, 0.9089, 0.8119], ["O", 0.1928, 0.7861, 0.6804], ["Hf", 0.4358, 0.3114, 0.8075], ["O", 0.512, 0.7066, 0.9637], ["O", 0.5732, 0.9806, 0.566], ["O", 0.3169, 0.1024, 0.7117], ["O", 0.6913, 0.7013, 0.5008], ["O", 0.5155, 0.0248, 0.8904], ["O", 0.0677, 0.7471, 0.9586], ["O", 0.4396, 0.5785, 0.8908], ["Hf", 0.1707, 0.3255, 0.5673], ["O", 0.1562, 0.9364, 0.7687], ["O", 0.5143, 0.7822, 0.6589], ["Hf", 0.3424, 0.6457, 0.8306], ["O", 0.4344, 0.2876, 0.677], ["O", 0.382, 0.7986, 0.8763], ["O", 0.1246, 0.5995, 0.4757], ["O", 0.0996, 0.2818, 0.7262], ["O", 0.3659, 0.9819, 0.8164], ["O", 0.8784, 0.8661, 0.477], ["Hf", 0.9288, 0.5623, 0.5973], ["Hf", 0.5238, 0.7065, 0.7211], ["N", 0.9975, 0.0627, 0.6883], ["O", 0.377, 0.3789, 0.9757], ["O", 0.8911, 0.3564, 0.7115], ["O", 0.454, 0.9311, 0.4885], ["O", 0.727, 0.8447, 0.723], ["O", 0.9544, 0.4191, 0.4793], ["O", 0.0441, 0.762, 0.873], ["O", 0.0315, 0.0367, 0.4974], ["O", 0.7899, 0.2451, 0.5049], ["O", 0.3218, 0.9335, 0.5804], ["O", 0.8742, 0.0999, 0.7858], ["O", 0.4691, 0.2895, 0.8734], ["O", 0.7737, 0.9098, 0.629], ["O", 0.9346, 0.3016, 0.8713], ["Al", 0.4558, 0.6526, 0.623], ["O", 0.5898, 0.2571, 0.5619], ["Hf", 0.3258, 0.1731, 0.6478], ["N", 0.302, 0.7298, 0.5079], ["Hf", 0.0817, 0.6166, 0.9114], ["O", 0.2543, 0.062, 0.8809], ["O", 0.3486, 0.2591, 0.5885], ["N", 0.3078, 0.6952, 0.5987], ["Al", 0.0805, 0.3263, 0.8487], ["O", 0.0098, 0.0965, 0.9078], ["O", 0.3412, 0.402, 0.7496], ["O", 0.9417, 0.5196, 0.9079]]}, "structure_after_r2scan": {"lattice_angstrom": [[11.106, 0.0, 0.0], [0.0, 11.106, 0.0], [0.0, 0.0, 30.726]], "sites_fractional": [["Si", 0.9746, 0.9681, 0.4541], ["Ge", 0.2681, 0.2754, 0.4558], ["Si", 0.0267, 0.5127, 0.4477], ["Ge", 0.2363, 0.7227, 0.453], ["Si", 0.5186, 0.0078, 0.4504], ["Ge", 0.73, 0.2153, 0.448], ["Si", 0.4965, 0.4689, 0.4584], ["Ge", 0.7618, 0.7648, 0.4522], ["Si", 0.1345, 0.379, 0.4047], ["Ge", 0.3775, 0.1244, 0.4103], ["Si", 0.1197, 0.8674, 0.4101], ["Ge", 0.3883, 0.6156, 0.4112], ["Si", 0.6241, 0.3699, 0.4082], ["Ge", 0.8848, 0.1149, 0.4063], ["Si", 0.6241, 0.8742, 0.4055], ["Ge", 0.8826, 0.6267, 0.4078], ["Si", 0.0061, 0.2497, 0.3625], ["Ge", 0.2447, 0.9993, 0.3643], ["Si", 0.0024, 0.7503, 0.3613], ["Ge", 0.2559, 0.5037, 0.3606], ["Si", 0.4993, 0.2489, 0.3623], ["Ge", 0.7478, 0.9995, 0.3603], ["Si", 0.503, 0.7465, 0.3626], ["Ge", 0.7485, 0.5007, 0.3633], ["Si", 0.1223, 0.125, 0.3163], ["Ge", 0.3778, 0.375, 0.3163], ["Si", 0.1223, 0.625, 0.3163], ["Ge", 0.3778, 0.875, 0.3163], ["Si", 0.6223, 0.125, 0.3163], ["Ge", 0.8778, 0.375, 0.3163], ["Si", 0.6223, 0.625, 0.3163], ["Ge", 0.8778, 0.875, 0.3163], ["Si", 0.0027, 0.0, 0.2711], ["Ge", 0.2472, 0.25, 0.2711], ["Si", 0.0027, 0.5, 0.2711], ["Ge", 0.2472, 0.75, 0.2711], ["Si", 0.5027, 0.0, 0.2711], ["Ge", 0.7472, 0.25, 0.2711], ["Si", 0.5027, 0.5, 0.2711], ["Ge", 0.7472, 0.75, 0.2711], ["Si", 0.1223, 0.375, 0.2259], ["Ge", 0.3778, 0.125, 0.2259], ["Si", 0.1223, 0.875, 0.2259], ["Ge", 0.3778, 0.625, 0.2259], ["Si", 0.6223, 0.375, 0.2259], ["Ge", 0.8778, 0.125, 0.2259], ["Si", 0.6223, 0.875, 0.2259], ["Ge", 0.8778, 0.625, 0.2259], ["Si", 0.0027, 0.25, 0.1807], ["Ge", 0.2472, 0.0, 0.1807], ["Si", 0.0027, 0.75, 0.1807], ["Ge", 0.2472, 0.5, 0.1807], ["Si", 0.5027, 0.25, 0.1807], ["Ge", 0.7472, 0.0, 0.1807], ["Si", 0.5027, 0.75, 0.1807], ["Ge", 0.7472, 0.5, 0.1807], ["Si", 0.1223, 0.125, 0.1355], ["Ge", 0.3778, 0.375, 0.1355], ["Si", 0.1223, 0.625, 0.1355], ["Ge", 0.3778, 0.875, 0.1355], ["Si", 0.6223, 0.125, 0.1355], ["Ge", 0.8778, 0.375, 0.1355], ["Si", 0.6223, 0.625, 0.1355], ["Ge", 0.8778, 0.875, 0.1355], ["Si", 0.9963, 0.0068, 0.0905], ["Ge", 0.2446, 0.2496, 0.0911], ["Si", 0.0003, 0.5074, 0.091], ["Ge", 0.2456, 0.7455, 0.092], ["Si", 0.5015, 0.0071, 0.0872], ["Ge", 0.7497, 0.2456, 0.0866], ["Si", 0.5035, 0.5022, 0.0894], ["Ge", 0.741, 0.753, 0.0876], ["Si", 0.1178, 0.3784, 0.049], ["Ge", 0.3655, 0.1299, 0.0413], ["Si", 0.112, 0.8699, 0.0514], ["Ge", 0.3791, 0.6301, 0.0451], ["Si", 0.6107, 0.3698, 0.0414], ["Ge", 0.8837, 0.1268, 0.0378], ["Si", 0.6221, 0.8854, 0.0397], ["Ge", 0.8773, 0.6284, 0.0419], ["Si", 0.0053, 0.2728, 0.9982], ["Ge", 0.2449, 0.9718, 0.0036], ["Si", 0.9794, 0.7839, 0.0007], ["Ge", 0.2595, 0.4834, 0.0035], ["Si", 0.4629, 0.2742, 0.9947], ["Ge", 0.7693, 0.9872, 0.9886], ["Si", 0.4695, 0.7814, 0.0014], ["Ge", 0.7896, 0.4489, 0.007], ["Hf", 0.6139, 0.1739, 0.9005], ["Hf", 0.4548, 0.3906, 0.5532], ["O", 0.5526, 0.0744, 0.7612], ["O", 0.1959, 0.2561, 0.506], ["O", 0.901, 0.4244, 0.6346], ["O", 0.2034, 0.521, 0.9502], ["Hf", 0.9023, 0.2024, 0.7259], ["Hf", 0.5931, 0.9191, 0.6222], ["O", 0.8302, 0.7221, 0.5691], ["Al", 0.8597, 0.3711, 0.9129], ["Al", 0.3827, 0.9491, 0.8736], ["O", 0.1135, 0.2282, 0.9674], ["Hf", 0.1968, 0.6353, 0.5495], ["Al", 0.8831, 0.3656, 0.5228], ["O", 0.8064, 0.4847, 0.5483], ["O", 0.0704, 0.1863, 0.8205], ["N", 0.6599, 0.6072, 0.7261], ["O", 0.5445, 0.7546, 0.5771], ["O", 0.8587, 0.9343, 0.8817], ["Hf", 0.3114, 0.4358, 0.9014], ["O", 0.194, 0.5492, 0.8709], ["O", 0.1985, 0.0221, 0.6514], ["Hf", 0.1981, 0.0591, 0.8172], ["Hf", 0.6682, 0.6122, 0.5545], ["Al", 0.0772, 0.5629, 0.778], ["O", 0.2774, 0.2101, 0.7896], ["O", 0.4288, 0.6454, 0.7759], ["O", 0.5535, 0.5035, 0.5064], ["Hf", 0.0243, 0.8173, 0.7988], ["N", 0.6236, 0.1032, 0.4722], ["Hf", 0.6811, 0.9076, 0.8703], ["Hf", 0.0064, 0.9044, 0.9157], ["N", 0.1452, 0.266, 0.631], ["Hf", 0.265, 0.9444, 0.7111], ["O", 0.0375, 0.0337, 0.5877], ["O", 0.9861, 0.8393, 0.6411], ["O", 0.0509, 0.963, 0.8374], ["O", 0.9418, 0.6405, 0.7887], ["O", 0.0567, 0.4965, 0.5603], ["Al", 0.4991, 0.7036, 0.9044], ["O", 0.5364, 0.3124, 0.7541], ["Hf", 0.4622, 0.4249, 0.7066], ["N", 0.8938, 0.8841, 0.9727], ["O", 0.4317, 0.5853, 0.6762], ["N", 0.7418, 0.1152, 0.7144], ["O", 0.9831, 0.2645, 0.551], ["Hf", 0.908, 0.8761, 0.5814], ["Al", 0.0692, 0.1155, 0.6374], ["O", 0.1911, 0.2945, 0.8888], ["O", 0.7315, 0.5798, 0.6209], ["Hf", 0.6641, 0.121, 0.5368], ["O", 0.7242, 0.0934, 0.8443], ["Al", 0.1906, 0.3247, 0.7618], ["O", 0.0931, 0.5558, 0.7211], ["O", 0.0718, 0.7766, 0.5678], ["O", 0.3636, 0.8734, 0.9855], ["Al", 0.4804, 0.9463, 0.7811], ["O", 0.0624, 0.5909, 0.6412], ["O", 0.8289, 0.036, 0.5516], ["Hf", 0.1878, 0.8523, 0.6139], ["O", 0.6379, 0.7463, 0.8847], ["O", 0.1648, 0.993, 0.9539], ["O", 0.3982, 0.3678, 0.4777], ["O", 0.7111, 0.0393, 0.9378], ["O", 0.2838, 0.4726, 0.5512], ["Hf", 0.9134, 0.1038, 0.8499], ["O", 0.5103, 0.5282, 0.5901], ["O", 0.882, 0.6385, 0.693], ["O", 0.5133, 0.2042, 0.9537], ["O", 0.355, 0.4447, 0.832], ["Hf", 0.0421, 0.4195, 0.6761], ["O", 0.1046, 0.4169, 0.8011], ["N", 0.8909, 0.3569, 0.9746], ["O", 0.6292, 0.3603, 0.682], ["Al", 0.1578, 0.1382, 0.9218], ["O", 0.7149, 0.3154, 0.9081], ["Hf", 0.4092, 0.8502, 0.5429], ["O", 0.1734, 0.6823, 0.7978], ["O", 0.9825, 0.8131, 0.7275], ["O", 0.4186, 0.8681, 0.7366], ["Hf", 0.5694, 0.172, 0.7037], ["O", 0.5415, 0.0712, 0.6486], ["Hf", 0.7295, 0.0097, 0.7719], ["Hf", 0.7526, 0.4931, 0.678], ["Al", 0.9707, 0.1091, 0.5417], ["Al", 0.0472, 0.6958, 0.6873], ["O", 0.8479, 0.8582, 0.7962], ["Hf", 0.8775, 0.932, 0.6842], ["Hf", 0.8092, 0.708, 0.747], ["O", 0.6097, 0.8907, 0.8071], ["O", 0.1938, 0.796, 0.6792], ["Hf", 0.4267, 0.3029, 0.8041], ["O", 0.5169, 0.7112, 0.9599], ["O", 0.5696, 0.9844, 0.5624], ["O", 0.3602, 0.0953, 0.7017], ["O", 0.6904, 0.7049, 0.4982], ["O", 0.5259, 0.9924, 0.8897], ["O", 0.0633, 0.7391, 0.9594], ["O", 0.432, 0.5665, 0.8914], ["Hf", 0.1632, 0.3351, 0.5636], ["O", 0.1647, 0.9507, 0.7645], ["O", 0.51, 0.7882, 0.6569], ["Hf", 0.3321, 0.6334, 0.8289], ["O", 0.4125, 0.2991, 0.6675], ["O", 0.3807, 0.7846, 0.8729], ["O", 0.122, 0.6046, 0.4732], ["O", 0.0871, 0.2876, 0.7225], ["O", 0.3656, 0.9742, 0.817], ["O", 0.8744, 0.872, 0.4725], ["Hf", 0.9199, 0.5697, 0.5966], ["Hf", 0.5055, 0.7042, 0.719], ["N", 0.967, 0.0876, 0.6812], ["O", 0.3685, 0.3786, 0.9736], ["O", 0.8806, 0.3812, 0.7116], ["O", 0.446, 0.9349, 0.487], ["O", 0.7364, 0.8695, 0.7235], ["O", 0.952, 0.4234, 0.4776], ["O", 0.04, 0.7594, 0.8737], ["O", 0.0272, 0.0416, 0.4949], ["O", 0.7854, 0.2503, 0.5029], ["O", 0.3187, 0.9539, 0.5838], ["O", 0.8866, 0.1061, 0.782], ["O", 0.4886, 0.243, 0.8597], ["O", 0.7722, 0.9181, 0.6286], ["O", 0.9318, 0.2911, 0.8701], ["Al", 0.4503, 0.6621, 0.6201], ["O", 0.582, 0.2654, 0.5574], ["Hf", 0.3192, 0.1736, 0.6379], ["N", 0.2913, 0.7443, 0.5073], ["Hf", 0.0669, 0.6136, 0.9105], ["O", 0.259, 0.0534, 0.8824], ["O", 0.3408, 0.2616, 0.5801], ["N", 0.3029, 0.7126, 0.5961], ["Al", 0.0764, 0.3232, 0.8484], ["O", 0.0136, 0.0882, 0.9056], ["O", 0.319, 0.4042, 0.7458], ["O", 0.9292, 0.5126, 0.9049]]}, "definitions": "The barrier for holes is the channel's valence edge less the insulator's, and that for electrons is the insulator's conduction edge less the channel's. By our own rule, the glass's valence edge passes over one filled level for every 20 anions, which in oxides usually puts it 0.2 to 0.7 eV under the highest, and with nitrogen can put it further. Its conduction edge passes over up to as many empty levels that are spread over fewer than ten atoms.", "run_times": ["r²SCAN and HSE06 on the channel's crystal in our DFT code (8 atoms): 40 s on 16 vCPUs (AMD EPYC).", "melt, quench and vibrations of the glass with PET-MAD, 6 runs (110 atoms): 923 to 3,833 s each on 4 vCPUs (AMD EPYC, Intel Xeon).", "r²SCAN relaxation of the glass in our DFT code, 6 runs (110 atoms): 188 to 719 s each on 16 vCPUs (AMD EPYC, Intel Xeon).", "levels of the glass in our DFT code, once with HSE06 and twice with dielectric-dependent PBE0, 6 runs (110 atoms): 466 to 1,047 s each on 16 vCPUs (AMD EPYC, Intel Xeon).", "melt and quench of the insulator on the channel with PET-MAD, 10 runs (225 atoms): 589 to 947 s each on 16 vCPUs (AMD EPYC, Intel Xeon).", "r²SCAN relaxation of the stack in our DFT code, 10 runs (225 atoms): 193 to 536 s each on 16 vCPUs (AMD EPYC, Intel Xeon)."]}